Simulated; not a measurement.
{"formula": "La4FeOS6", "space_group": "P6_3mc", "property": "phonon spectrum", "method": {"name": "harmonic phonons by finite displacements in r²SCAN", "program": "Our DFT code for the forces and phonopy 4.13 for the interpolation, with our own scripts for the force constants and sums", "known_error": "In our tests of r²SCAN, 11 of 136 crystals with a measured structure had an imaginary mode, and in 7 crystals whose lowest mode was at 20i to 73i cm⁻¹, VASP's lay within 9 cm⁻¹ of it."}, "notes": ["The force constants are from frozen waves at 6 distinct wavevectors, on a superlattice that is at least 13 Å across.", "Its magnetic state has less symmetry than its space group, as has any distortion that comes with it, which can split modes, and where it makes two kinds of one named point, the softer is listed.", "The LO–TO splitting is from Born charges and ε∞ found by perturbation theory in our DFT code with PBEsol+U, on the crystal as relaxed in PBEsol+U, with a U of 3.5 eV on Fe, so the longitudinal modes and the highest frequency are less sure than the rest.", "The optical frequencies at Γ are without the shift of the longitudinal modes.", "The zone's boundary is listed only where a wave doubles the cell.", "The dispersion's lines are in the reciprocal axes of the conventional cell, and run from Γ up to the wave that doubles the primitive cell. A point with * is interpolated, which is least sure for the lowest branches, and can make a real mode imaginary. At ζ = 0 the longitudinal modes have their shift for that direction. The moments make some equivalent directions unlike. Each line is only one of those, and its indices don't say which.", "A negative frequency is an imaginary one.", "The remaining notes are on the crystal's structure and ground state.", "r²SCAN can choose the wrong magnetic order, or give one to a crystal that really has none."], "caution": "Some of these results are doubtful; see the notes after them.", "structure": {"cell": {"a": 9.49, "c": 6.824}, "sites": [["La", "2b", "1/3", "2/3", 0], ["La", "6c", 0.1967, 0.8033, 0.466], ["Fe", "2a", 0, 0, 0.2824], ["O", "2b", "1/3", "2/3", 0.3449], ["S", "6c", 0.1198, 0.8802, 0.0683], ["S", "6c", 0.4698, 0.5302, 0.7458]], "relaxed_in": "r²SCAN", "starting_structure": "a guess, made by putting other elements into a known structure and scaling its cell"}, "values": {"has_imaginary_modes": true, "most_imaginary_frequency_cm-1": -26, "most_imaginary_at": "L", "highest_frequency_cm-1": 401, "optical_frequencies_at_gamma_cm-1": [26, 29, 56, 58, 60, 67, 70, 72, 74, 76, 77, 85, 88, 94, 96, 98, 103, 108, 121, 130, 136, 139, 141, 144, 147, 153, 160, 162, 168, 171, 177, 177, 179, 181, 184, 186, 187, 189, 192, 192, 195, 201, 202, 217, 220, 221, 223, 225, 232, 232, 239, 244, 249, 249, 253, 263, 270, 275, 276, 279, 282, 285, 285, 362, 366, 369, 372, 376, 378], "highest_longitudinal_frequency_at_gamma_cm-1": 396, "frequencies_at_zone_boundary_cm-1": {"L": [-26, 15, 32, 33, 44, 54, 67, 68, 72, 74, 84, 84, 86, 91, 94, 98, 99, 101, 104, 109, 112, 114, 119, 122, 123, 126, 139, 140, 161, 162, 167, 168, 175, 176, 180, 181, 186, 187, 189, 192, 194, 196, 198, 201, 203, 207, 212, 213, 220, 221, 228, 232, 234, 234, 236, 237, 257, 257, 260, 265, 266, 270, 278, 283, 305, 306, 368, 372, 373, 378, 387, 391], "A": [-24, 26, 28, 32, 40, 54, 56, 59, 66, 67, 73, 79, 85, 86, 94, 97, 99, 102, 103, 106, 110, 114, 119, 120, 124, 133, 134, 138, 162, 166, 170, 172, 174, 174, 181, 183, 186, 187, 189, 191, 196, 199, 200, 200, 206, 207, 218, 219, 221, 224, 225, 228, 235, 236, 236, 240, 258, 258, 262, 264, 279, 281, 284, 284, 290, 290, 368, 371, 373, 376, 389, 389], "M": [9, 23, 31, 34, 49, 53, 56, 60, 63, 65, 71, 77, 82, 86, 88, 93, 96, 100, 101, 104, 108, 114, 120, 130, 133, 144, 145, 151, 159, 161, 164, 168, 169, 170, 178, 182, 183, 186, 187, 187, 189, 193, 193, 202, 206, 213, 216, 216, 218, 225, 227, 230, 237, 240, 242, 252, 256, 260, 262, 268, 269, 276, 277, 281, 301, 307, 363, 366, 369, 372, 384, 399]}, "dispersion_cm-1": {"(ζ, 0, 0)": {"ζ = 0": [0, 0, 0, 26, 29, 57, 59, 61, 67, 70, 72, 74, 76, 78, 85, 88, 94, 96, 98, 103, 108, 121, 130, 135, 139, 141, 146, 148, 154, 162, 166, 170, 171, 177, 178, 179, 181, 185, 186, 187, 191, 192, 195, 201, 202, 217, 220, 221, 223, 225, 231, 232, 239, 239, 245, 249, 253, 259, 263, 270, 275, 276, 279, 282, 285, 309, 362, 366, 370, 375, 377, 396], "ζ = 1/4*": [16, 18, 31, 31, 46, 52, 56, 62, 63, 67, 70, 75, 77, 84, 88, 90, 94, 96, 98, 105, 109, 118, 125, 135, 137, 141, 146, 150, 154, 160, 166, 168, 172, 174, 179, 181, 181, 183, 185, 188, 190, 193, 196, 198, 204, 212, 218, 219, 220, 228, 230, 232, 237, 240, 244, 249, 258, 260, 261, 262, 274, 275, 279, 283, 292, 309, 362, 366, 368, 376, 379, 398], "ζ = 1/2": [16, 23, 31, 36, 54, 55, 56, 58, 61, 72, 73, 76, 78, 85, 89, 94, 97, 98, 102, 104, 109, 114, 120, 127, 134, 140, 149, 153, 156, 161, 165, 168, 169, 172, 177, 180, 183, 184, 186, 187, 190, 194, 195, 202, 205, 208, 216, 216, 218, 225, 231, 233, 237, 240, 242, 250, 255, 260, 262, 268, 268, 275, 279, 282, 300, 307, 363, 365, 368, 375, 382, 401]}, "(ζ, ζ, 0)": {"ζ = 0": [0, 0, 0, 26, 29, 57, 58, 60, 68, 71, 72, 74, 76, 77, 85, 88, 94, 96, 98, 103, 108, 121, 130, 135, 139, 141, 145, 148, 156, 162, 163, 171, 171, 177, 177, 179, 181, 186, 187, 187, 190, 192, 195, 201, 202, 217, 220, 221, 223, 225, 231, 232, 239, 240, 245, 249, 253, 259, 263, 270, 275, 276, 279, 282, 285, 308, 362, 367, 371, 375, 378, 394], "ζ = 1/3*": [23, 27, 29, 42, 45, 51, 55, 57, 63, 69, 76, 78, 81, 86, 90, 94, 99, 100, 102, 103, 106, 114, 121, 124, 138, 141, 148, 154, 157, 161, 163, 164, 169, 175, 177, 179, 182, 184, 185, 189, 189, 194, 197, 201, 206, 211, 212, 215, 220, 224, 227, 234, 236, 243, 245, 246, 255, 260, 266, 266, 267, 276, 278, 279, 304, 306, 362, 365, 365, 381, 382, 398], "ζ = 1/2": [16, 23, 31, 36, 54, 55, 56, 58, 61, 72, 73, 76, 78, 85, 89, 94, 97, 98, 102, 104, 109, 114, 120, 127, 134, 140, 149, 153, 156, 161, 165, 168, 169, 172, 177, 180, 183, 184, 186, 187, 190, 194, 195, 202, 205, 208, 216, 216, 218, 225, 231, 233, 237, 240, 242, 250, 255, 260, 262, 268, 268, 275, 279, 282, 300, 307, 363, 365, 368, 375, 382, 401]}, "(0, 0, ζ)": {"ζ = 0": [0, 0, 0, 26, 29, 56, 58, 60, 67, 71, 72, 75, 76, 77, 85, 88, 94, 96, 98, 103, 108, 121, 130, 136, 139, 142, 144, 147, 156, 160, 162, 171, 176, 177, 179, 179, 181, 186, 187, 189, 189, 192, 195, 200, 202, 217, 220, 221, 223, 225, 231, 231, 239, 244, 249, 249, 253, 263, 266, 270, 276, 278, 279, 282, 285, 285, 366, 369, 372, 376, 378, 394], "ζ = 1/4*": [9, 22, 23, 29, 47, 54, 55, 60, 63, 69, 71, 75, 79, 82, 86, 89, 93, 96, 102, 105, 107, 122, 126, 133, 135, 135, 139, 149, 153, 161, 170, 172, 175, 176, 178, 180, 182, 185, 188, 191, 192, 197, 199, 200, 204, 213, 214, 221, 223, 226, 226, 231, 235, 237, 246, 246, 255, 262, 262, 267, 278, 280, 281, 285, 285, 291, 368, 371, 373, 377, 377, 394], "ζ = 1/2": [-24, 26, 28, 32, 40, 54, 56, 59, 66, 67, 73, 79, 85, 86, 94, 97, 99, 102, 103, 106, 110, 114, 119, 120, 124, 133, 134, 138, 162, 166, 170, 172, 174, 174, 181, 183, 186, 187, 189, 191, 196, 199, 200, 200, 206, 207, 218, 219, 221, 224, 225, 228, 235, 236, 236, 240, 258, 258, 262, 264, 279, 281, 284, 284, 290, 290, 368, 371, 373, 376, 389, 389]}}, "density_of_states": {"bin_width_cm-1": 25, "percent_of_modes": [2, 5, 8, 10, 8, 6, 8, 14, 9, 9, 8, 4, 2, 0, 4, 4, 0], "percent_imaginary": 0.3}, "mean_frequency_cm-1": null, "zero_point_energy_meV_per_atom": null, "vibrational_entropy_J_per_K_mol_atoms": null, "isochoric_heat_capacity_J_per_K_mol_atoms": null}, "ground_state": {"method": "r²SCAN", "program": "our DFT code", "energy_above_hull_meV_per_atom": 32, "magnetic_order": "ferromagnetic", "kind_of_order_is_decided_in_this_method": false}, "notes_on_the_results": {"notes": ["There are imaginary modes at 2 of the 6 wavevectors that were calculated. The lowest calculated mode is 26i cm⁻¹ at L. It has 55% of its kinetic energy on La, 27% on S and 18% on Fe. Fe moves furthest. So the crystal would distort at 0 K, unless zero-point motion prevents it. Heat can make such a structure stable, which harmonic phonons can't show.", "The sums over the modes don't count as values, since they need every mode to be real. With every imaginary mode, which is 0.3% of all, taken as a real one of the same size, the sums over the zone give a mean frequency of 181 cm⁻¹, a zero-point energy of 33.6 meV per atom, and at 298 K an entropy of 33.9 and a heat capacity of 23.1 J/(K·mol of atoms). The lowest gap in the spectrum runs from 309 to 362 cm⁻¹.", "The forces are those of its calculated ferromagnetic order at 0 K.", "The remaining notes are on the crystal's structure and ground state.", "Another structure of this formula, one built by analogy with a form of Nd₄FeOS₆, in space group P3m1, lies 5 meV per atom below the crystal.", "The magnetic order is undecided, since an order that lay near or below parallel spins in rougher runs has no final run on this structure.", "A distortion to a lower symmetry strains the crystal by up to 1.0% and shifts atoms by up to 0.09 Å, which is averaged out in the structure that is given.", "Without a U, the gap in r²SCAN of a compound with moments on an open d shell can be several times too narrow."]}, "run_times": {"this_property": ["Our DFT code, r²SCAN single point, 355 runs (spin-polarised): from 1.8 min (24 atoms, 128 k-points) to 16 min (48 atoms, 64 k-points) on 16 vCPUs, summing to 37 h.", "Our DFT code, PBEsol+U single point, 3 runs (spin-polarised): from 36 s to 62 s (both of those: 48 atoms, 16 k-points) on 16 vCPUs (AMD EPYC), summing to 2.3 min.", "Our DFT code, PBEsol+U search for the lowest filling of the orbitals (48 atoms, 4 k-points, spin-polarised, light settings): 9.4 min on 4 vCPUs (AMD EPYC).", "Our DFT code, PBEsol+U relaxation, 2 runs (48 atoms, spin-polarised): 2.7 min (45 k-points, 2 steps) and 3.4 min (16 k-points, 10 steps) on 16 vCPUs (AMD EPYC).", "Our DFT code, PBEsol+U single point with band energies, 2 runs (24 atoms, 80 k-points, spin-polarised): 76 s (bands at 51 k-points) and 86 s (bands at 65 k-points) on 16 vCPUs (AMD EPYC).", "Our DFT code, PBEsol+U DFPT permittivity and Born charges with their ground state (24 atoms, 48 k-points, 256-point k-mesh for the field's response in a reduced basis, spin-polarised): 15 min on 32 vCPUs (Intel Xeon).", "phonopy, phonon spectrum and thermal properties from given force constants (24 atoms): 7 s on 4 vCPUs (AMD EPYC).", "phonopy, phonon density of states from given force constants (24 atoms): 3 s on 4 vCPUs (AMD EPYC).", "phonopy, phonon dispersion from given force constants (24 atoms): 2 s on 4 vCPUs (AMD EPYC).", "Together these used 606 vCPU-hours."]}}